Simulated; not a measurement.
{"formula": "Li2TiO3", "space_group": "C2/c", "property": "Seebeck coefficient against doping and temperature", "of": {"carriers": "electrons"}, "method": {"name": "Boltzmann equation at a constant relaxation time, on HSE06's bands with spin–orbit coupling, as our own script fitted them to its levels and r²SCAN's", "program": "The DFT code and BoltzTraP2 26.3.1", "known_error": "In our only tests with gaps over 1 eV in r²SCAN, on three oxides and TiCoSb, whose gaps reach 2.2 eV, it fell short of all 14 measured coefficients, typically by a third. Our checks add no k-points between the lines that a note describes, so a value can occasionally be off by several times what they show, above all where many bands cross near an edge, as in a supercell."}, "notes": ["Each mass is that of one parabolic band with as many electrons and the same conductivity or Seebeck coefficient.", "The values without an axis are for grains of all orientations side by side. In so low a symmetry the axes are the conductivity's principal ones, which are found anew at each doping and temperature.", "While one sign of carrier conducts, the coefficient depends on how the relaxation time changes with energy, and not on its length. The second set of values has scattering in proportion to the density of states, which in doped crystals missed measurements by more, nearly always falling short, and sometimes had the wrong sign.", "Doping only moves the Fermi level in the static crystal's bands, which is crude at 10²¹ per cm³. Phonon drag and polarons are left out, and whether the crystal can be so doped or so heated isn't calculated.", "The remaining notes are on the crystal's structure and ground state.", "In a wide-gap oxide of Ti, V, Nb, Ta, Mo or W, the gap in r²SCAN is typically 0 to 15% below the measured edge of absorption, by our tests."], "caution": "Some of these results are doubtful; see the notes after them.", "structure": {"cell": {"a": 5.047, "b": 8.761, "c": 9.694, "beta": 100.23}, "sites": [["Li", "4c", 0.25, 0.25, 0], ["Li", "4e", 0, 0.5842, 0.25], ["Li", "8f", 0.2396, 0.4203, 0.4995], ["Ti", "4e", 0, 0.2494, 0.25], ["Ti", "4e", 0, 0.9172, 0.25], ["O", "8f", 0.1057, 0.0842, 0.1365], ["O", "8f", 0.1389, 0.406, 0.1341], ["O", "8f", 0.1401, 0.2371, 0.6364]], "relaxed_in": "r²SCAN", "starting_structure": "a measured one from the Crystallography Open Database"}, "values": {"net_doping_per_cm3": [1e+18, 1e+19, 1e+20, 1e+21], "seebeck_coefficient_microvolt_per_K": {"300 K": [-655, -457, -265, -106], "600 K": [-757, -559, -362, -177], "900 K": [-814, -616, -418, -226]}, "seebeck_coefficient_with_scattering_by_density_of_states_microvolt_per_K": {"300 K": [-579, -381, -190, -42], "600 K": [-680, -482, -285, -103], "900 K": [-743, -545, -347, -157]}, "seebeck_coefficient_by_axis_microvolt_per_K": {"best conducting": {"300 K": [-649, -451, -260, -104], "600 K": [-755, -557, -360, -177], "900 K": [-815, -616, -419, -227]}, "second": {"300 K": [-660, -462, -270, -108], "600 K": [-763, -565, -368, -183], "900 K": [-823, -625, -427, -236]}, "third": {"300 K": [-657, -460, -267, -104], "600 K": [-751, -553, -356, -167], "900 K": [-797, -599, -401, -206]}}, "conductivity_over_relaxation_time_1e18_per_ohm_m_s": {"300 K": [0.015, 0.15, 1.4, 12], "600 K": [0.01, 0.1, 0.99, 8.6], "900 K": [0.007, 0.07, 0.69, 6.2]}, "conductivity_over_relaxation_time_by_axis_1e18_per_ohm_m_s": {"best conducting": {"300 K": [0.019, 0.19, 1.8, 14], "600 K": [0.012, 0.12, 1.2, 10], "900 K": [0.0086, 0.085, 0.85, 7.7]}, "second": {"300 K": [0.015, 0.15, 1.5, 13], "600 K": [0.011, 0.11, 1.1, 9.4], "900 K": [0.0078, 0.078, 0.77, 7.1]}, "third": {"300 K": [0.01, 0.1, 1.0, 8.3], "600 K": [0.0069, 0.069, 0.68, 5.8], "900 K": [0.0045, 0.045, 0.45, 4.0]}}, "fermi_level_above_the_conduction_band_bottom_eV": {"300 K": [-0.13, -0.07, -0.01, 0.08], "600 K": [-0.33, -0.21, -0.09, 0.04], "900 K": [-0.57, -0.39, -0.21, -0.02]}, "conductivity_mass_in_electron_masses": {"300 K": [1.9, 1.9, 1.9, 2.4], "600 K": [2.8, 2.8, 2.8, 3.3], "900 K": [4.0, 4.1, 4.1, 4.5]}, "seebeck_mass_in_electron_masses": {"300 K": [3.5, 3.5, 3.6, 3.8], "600 K": [3.9, 3.9, 3.9, 3.9], "900 K": [4.0, 4.0, 4.0, 4.0]}, "highest_power_factor_over_relaxation_time_1e10_W_per_m_K2_s": {"300 K": 15, "600 K": 27, "900 K": 32}, "doping_at_that_power_factor_per_cm3": {"300 K": 5e+20, "600 K": 1e+21, "900 K": 1e+21}, "seebeck_coefficient_at_that_power_factor_microvolt_per_K": {"300 K": -146, "600 K": -177, "900 K": -226}, "gap_of_these_bands_eV": 4.76}, "ground_state": {"method": "r²SCAN", "program": "dft", "energy_above_hull_meV_per_atom": 0, "magnetic_order": "none"}, "notes_on_the_results": {"notes": ["The bands are r²SCAN's, corrected by a fit to HSE06's own levels at 41 k-points. Near the edges the fit misses a point that is left out of it by about 3 meV, on average.", "The bands have a gap of 4.76 eV, against a gap of 3.56 eV in r²SCAN with spin–orbit coupling.", "Within 0.3 eV of their bottom, the conduction bands have minima at the zone-boundary point k = (0.5, 0.5, −0.5) (2 valleys), at the zone-boundary point k = (0, 1, 0) (one valley, 0.04 eV higher), at a point near k = (0.29, 1, 0.08) (2 valleys, 0.16 eV higher), at the zone-boundary point k = (0, 1, 0.5) (one valley, 0.18 eV higher) and further off at other points. Here k is in the reciprocal axes of the conventional cell. Valleys with a barrier of under 15 meV between them count as one. Where two bands cross, the interpolation can make the crossing look like a valley.", "The sums count the calculated bands' states within 1.2 eV of the band edges, with BoltzTraP2's limit on the Fermi function's argument (fd._FD_XMAX) set to 60. For the second set, our script finds the mean squared velocity at each energy in bins of 0.005 meV, on up to eight randomly shifted k-meshes.", "BoltzTraP2 interpolated the bands from 2,888 k-points that symmetry leaves distinct, and misses further points near the edges by about 1 meV. The crystal's lattice planes lie up to 9.5 Å apart, so each k-point near a band edge was put on a line of 16 across the zone, at right angles to those planes. As a check, the sums were repeated with lines of half as many, and with a Fourier series that is smoother from one line to the next, each time with other random shifts. That changes the given tables of Seebeck coefficients and conductivities by 2% or less, with a coefficient's size taken as at least 86 μV/K and at most 500.", "The highest power factor is sought among the dopings of 10¹⁷ to 10²¹ per cm³ that give the coefficient the carriers' own sign, and leave the Fermi level within 0.5 eV of the gap. At 600 and 900 K it is still rising at one of those limits."]}, "run_times": {"this_property": ["r²SCAN+SOC single point with band energies, 6 runs (24 atoms, 50 k-points): from 15 s (bands at 11 k-points) to 36 s (bands at 66 k-points) on 16 vCPUs (AMD EPYC), summing to 2.7 min.", "Gaussian-process model of a hybrid's correction to the bands, 3 runs: 2 to 4 s each on 4 vCPUs, summing to 9 s.", "HSE06+SOC single point with band energies, 3 runs (24 atoms, 24 k-points, light settings): from 88 s to 1.9 min (both of those: bands at 9 k-points) on 16 vCPUs (AMD EPYC), summing to 5.1 min.", "r²SCAN+SOC single point with band energies, 28 runs (24 atoms, 50 k-points): from 30 s to 2.3 min (both of those: bands at 94 k-points) on 16 vCPUs (Intel Xeon), summing to 23 min.", "BoltzTraP2, band interpolation and Boltzmann transport, 3 runs (24 atoms, 24 bands): from 74 s (1,448 irreducible k-points) to 1.9 min (2,888 irreducible k-points) on 4 vCPUs, summing to 4.5 min.", "BoltzTraP2, band interpolation and search for valleys (24 atoms, 24 bands, 269 irreducible k-points): 3 s on 4 vCPUs (Intel Xeon).", "Together these used 8.4 vCPU-hours."]}}